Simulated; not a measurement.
{"title": "H₂O breaking the Ge–Si dimer bond of (*Ge)₂(*SiH)Ge(OH), with a second H₂O as the proton's relay, on Si₀.₅Ge₀.₅(100)-(2×1), with one H on each dimer atom", "sort": "cleavage of a dimer bond", "process": "chemical etching, by neutral molecules or atoms in a vacuum, with no ions, light or solvent", "equation": "(*Ge)₂(*SiH)Ge(OH) + H₂O(g) + H₂O(g) → (*Ge)₂Ge(OH)₂ + *SiH₂ + H₂O(g)", "notation": "A star marks an atom that is bound to the rest of the solid, a dot a dangling bond, and (g) one molecule or atom in the gas.", "surface": "Si₀.₅Ge₀.₅(100)-(2×1), with one H on each dimer atom. On the reacting Ge atom, OH took the place of H.", "molecules": ["H₂O, water"], "series": [{"series": "A molecule breaks one of a surface atom's bonds (the etchant: H₂O; the surface: Si₀.₅Ge₀.₅(100)-(2×1), with one H on each dimer atom; the site: 1; the bond: to *SiH (a dimer bond); the atom's end groups: (OH); the atom's bonds to the solid: 3)", "what_changes": "the proton's relay", "here": "H₂O"}, {"series": "A molecule breaks one of a surface atom's bonds (the etchant: H₂O; the proton's relay: H₂O; the surface: Si₀.₅Ge₀.₅(100)-(2×1), with one H on each dimer atom; the site: 1; the atom's end groups: (OH); the atom's bonds to the solid: 3; the kind of bond: one to the solid)", "what_changes": "the bond", "here": "to *SiH (a dimer bond)"}, {"series": "A molecule breaks one of a surface atom's bonds (the etchant: H₂O; the proton's relay: H₂O; the atom's end groups: (OH); the atom's bonds to the solid: 3; the kind of bond: one to the solid)", "what_changes": "the surface and its site, and where an atom has unlike bonds the one that breaks", "here": "Si₀.₅Ge₀.₅(100)-(2×1), with one H on each dimer atom; site 1; (*Ge)₂(*SiH)Ge(OH); bond to *SiH (a dimer bond)"}, {"series": "A molecule breaks one of a surface atom's bonds (the etchant: H₂O; the proton's relay: H₂O; the surface: Si₀.₅Ge₀.₅(100)-(2×1), with one H on each dimer atom; the site: 1; the atom's end groups at first: (OH); the kind of bond: one to the solid; the earlier steps' gas: H₂O)", "what_changes": "the number of earlier steps on that atom, and where an atom has unlike bonds the one that breaks", "here": "0, (*Ge)₂(*SiH)Ge(OH), bond to *SiH (a dimer bond)"}], "method": {"slab": "The slab was cut from the bulk crystal, with 7 atomic layers and an H-capped back. The lowest 2 layers and their H are held. For this record DFT relaxed all but the 32 held atoms of the slab's 81 (Ge₂₈Si₂₈H₂₄O), in a periodic cell of 11.07 by 11.07 Å at 90° (1.22 nm²) that is 27.5 Å high.", "dft": "Plane-wave PAW DFT, with a cutoff of 540 eV (around which the plane waves fade out), a 2×2 mesh of k-points shifted from Γ by 0.5 and 0.5 of a step, Gaussian smearing of 0.01 eV and a dipole correction. Each gas is one molecule in a box, at the same cutoff. Structures were converged on r²SCAN+rVV10's own forces, to 0.03 eV/Å unless a doubt says otherwise, by our optimiser, in which a learned potential only chooses the next point. Each energy is then a single point with a search for lower electronic states, magnetic ones included. The values in HSE06-D3(BJ), rev-vdW-DF2, RPBE and ωB97M-V are such single points on r²SCAN+rVV10's structures, and not those methods' own minima or saddles. RPBE has no dispersion term, so can put a state that dispersion binds, as it does a large adsorbed molecule, far too high.", "search": "Paths were searched with the potential PET-MAD (PET-MAD-S 1.6, learned from r²SCAN without spin), with D3(BJ) added. From 1 choice of reacting atoms it relaxed 179 poses with the bonds half made, tried to climb from 26 of them to saddles, and drove the bonds from 16 other starts, and found 14 paths, repeats included. 5 of the lowest paths were then tried in DFT. The record gives one that runs downhill from the gas if there is one, and otherwise the lowest, preferring those without side reactions. Each saddle has a negative curvature in DFT, and was followed down on both sides. A lower path, or another reaction altogether, may exist. Any barrier between the gas and the path's start wasn't searched for in DFT. Beside those counts, a second search from 40 new starts, with another learned potential, offered DFT two further paths. The path that is given came from it. The lowest product was also sought by a second search, from new starts. Adsorbed forms were then sought again, by 236 relaxations on PET-MAD, this time also keeping those in which a proton passes to a base. DFT relaxed none of the new forms. DFT also relaxed an adsorbed form that an earlier search had met on this surface, for this step or another. That gave the adsorbed complex.", "zero_point_terms": "They are harmonic, from the vibrations of 15 atoms at and around the reacting bonds, with all the others held.", "warnings": "The optimiser's points go through the program's interface for dynamics, which can warn of a trajectory's energy whenever the search jumps to an unrelated structure. A real change of electronic state at a given structure shows against its single point, and is then listed as a doubt."}, "known_errors": ["Where 17 saddles from the same search were set against experiments, mostly for small molecules on silicon and metals, r²SCAN+rVV10's energy from the gas was off by 0.38 eV on average (70% of their mean size), and too low in 16. Against seven measured activation energies of eliminations from silanes, halodisilanes and germanes in the gas, r²SCAN+rVV10 with zero-point terms was off by 0.18 eV on average (8%), and missed our mark on the changes between like reactions (0.28 eV off, or about 100% of their mean size). On those molecules ωB97M-V (7%) and CCSD(T) (5%) met our marks. The highest step of one atom's removal didn't predict the measured activation energies of eight whole etches of Si and SiO₂, and missed our mark. Three of those, all by halogens or their atoms, had a stage for which no path to a stable product was found, and the other five were off by 0.8 eV on average (about 80%).", "In a random 44 steps with a whole barrier, a harder search from another seed moved that by a mean 0.04 eV (3%), and lowered no highest saddle by over 0.05 eV, but in two it found only a barrier 0.3 or 0.5 eV (5 or 48%) higher. Of eight with a partial or stray path, it lowered one by 1.05 eV (75% of those barriers' mean). Of 11 with no barrier, it gave a saddle in one. ", "Energies are electronic ones, extrapolated to no smearing, with no zero-point, thermal or entropy terms and no spin–orbit coupling. They hold for this slab and coverage, and the slab's size wasn't varied for this case.", "A lower adsorbed form may still lie nearby. "], "doubts": ["The alloy is one random arrangement, with each layer half Ge and every dimer Si–Ge, whereas Ge gathers at a real face.", "Some of these results are doubtful; see the notes after them."], "reacting_bonds": {"mechanism_searched": "The reacting Ge atom gains OH, and the Si atom from which it parts gains H. The proton goes by way of a second H₂O, which takes it and gives up one of its own.", "site_and_mechanism": "by a relay", "bonds_to_form": ["Ge52–O82", "O85–H83", "Si49–H86"], "bonds_to_break": ["O82–H83", "O85–H86", "Ge52–Si49"]}, "outcome": "One saddle was found on the path.", "values": [{"quantity": "barrier, for a part of the step", "definition": "The energy of the saddle less that of the adsorbed complex. The path itself starts 0.33 eV above the latter, and no barrier between those two was calculated.", "eV": {"r²SCAN+rVV10": 1.52, "HSE06-D3(BJ)": 1.51, "rev-vdW-DF2": 1.41, "RPBE": 1.51, "ωB97M-V": 1.69}, "agreement": "The slab's 4 methods with dispersion span 0.28 eV, or 18% of r²SCAN+rVV10's value.", "zero_point_term_to_add_eV": {"r²SCAN+rVV10": -0.15}}, {"quantity": "saddle's energy from the gas, for a part of the step", "definition": "The energy of the saddle less that of the reactants apart. It's negative where the saddle lies below the gas's level.", "eV": {"r²SCAN+rVV10": 0.51, "HSE06-D3(BJ)": 0.6, "rev-vdW-DF2": 0.53, "RPBE": 1.41, "ωB97M-V": 0.7}, "agreement": "The slab's 4 methods with dispersion agree on the sign, and span 0.19 eV, or 37% of r²SCAN+rVV10's value. RPBE, without dispersion, has the same sign as r²SCAN+rVV10.", "zero_point_term_to_add_eV": {"r²SCAN+rVV10": 0.05}}, {"quantity": "reverse barrier, for a part of the step", "definition": "The energy of the saddle less that of the path's end.", "eV": {"r²SCAN+rVV10": 1.18, "HSE06-D3(BJ)": 1.1, "rev-vdW-DF2": 1.05, "RPBE": 1.11, "ωB97M-V": 1.42}, "agreement": "The slab's 4 methods with dispersion span 0.37 eV, or 31% of r²SCAN+rVV10's value.", "zero_point_term_to_add_eV": {"r²SCAN+rVV10": -0.04}}, {"quantity": "adsorption energy", "definition": "The energy of the adsorbed complex less that of the reactants apart. It's negative where the gas binds, before it reacts. Only places near the reacting sites were searched.", "eV": {"r²SCAN+rVV10": -1.01, "HSE06-D3(BJ)": -0.91, "rev-vdW-DF2": -0.88, "RPBE": -0.1, "ωB97M-V": -0.99}, "agreement": "The slab's 4 methods with dispersion agree on the sign, and span 0.13 eV, or 13% of r²SCAN+rVV10's value. RPBE, without dispersion, has the same sign as r²SCAN+rVV10.", "zero_point_term_to_add_eV": {"r²SCAN+rVV10": 0.2}}, {"quantity": "reaction energy", "definition": "The energy of the products apart less that of the reactants apart. It's negative where the step releases energy. The surface after was relaxed from this path's end, and may not be in its lowest form.", "eV": {"r²SCAN+rVV10": -0.41, "rev-vdW-DF2": -0.3, "RPBE": 0.22, "ωB97M-V": -0.5}, "zero_point_term_to_add_eV": {"r²SCAN+rVV10": 0.0}}, {"quantity": "reaction energy before anything leaves", "definition": "The energy of the path's end less that of the reactants apart. In r²SCAN+rVV10 the path's end lies 0.15 eV above the lowest adsorbed product found.", "eV": {"HSE06-D3(BJ)": -0.5, "rev-vdW-DF2": -0.51, "RPBE": 0.3, "ωB97M-V": -0.73}, "zero_point_term_to_add_eV": {"r²SCAN+rVV10": 0.09}}, {"quantity": "desorption energy of what leaves", "definition": "The energy of the products apart less that of the path's end. It includes the surface's relaxation afterwards, and no barrier to it was searched for. In r²SCAN+rVV10 the path's end lies 0.15 eV above the lowest adsorbed product found.", "eV": {"HSE06-D3(BJ)": 0.23, "rev-vdW-DF2": 0.22, "RPBE": -0.07, "ωB97M-V": 0.23}, "zero_point_term_to_add_eV": {"r²SCAN+rVV10": -0.09}}, {"quantity": "reaction energy to the lowest adsorbed product found", "definition": "The energy of a lower form of the path's end less that of the reactants apart. DFT had met it in this case's searches, and relaxed it again, but no path to it is given. The atoms that are to leave lie up to 5.2 Å from their places at the path's end, and the others up to 1.8 Å. No bond's length differs by over 15%.", "eV": {"r²SCAN+rVV10": -0.83, "HSE06-D3(BJ)": -0.64, "RPBE": 0.18, "ωB97M-V": -0.87}, "zero_point_term_to_add_eV": {"r²SCAN+rVV10": 0.09}}, {"quantity": "desorption energy from the lowest adsorbed product found", "definition": "The energy of the products apart less that of this adsorbed product. It includes the surface's relaxation afterwards, and no barrier to it was searched for. Here the surface was relaxed from this product, and in r²SCAN+rVV10 lies 0.03 eV below the path's own surface after the step.", "eV": {"r²SCAN+rVV10": 0.38, "HSE06-D3(BJ)": 0.34, "rev-vdW-DF2": 0.33, "RPBE": 0.0, "ωB97M-V": 0.39}, "agreement": "The slab's 4 methods with dispersion agree on the sign, and span 0.06 eV, or 16% of r²SCAN+rVV10's value.", "zero_point_term_to_add_eV": {"r²SCAN+rVV10": -0.09}}], "notes": ["Where two minima follow each other on the path, the saddle between them wasn't located. They can differ in conformation or in bonding.", "A separate search over sites and conformers found no product of this equation alone that lies more than 0.05 eV below this path's.", "No rate is given, since the barrier or the vibrations that were calculated don't support one."], "states": {"about": "All of these are r²SCAN+rVV10's, unless a key names another method. An atom's number is its place in the cell, and a bonded neighbour is any atom within about 1.3 times the sum of the covalent radii, which at a saddle can be a mere contact. Energies count from the surface before the step, with any arriving gas far away. An imaginary wavenumber is from DFT's curvature along a direction that the optimiser's model gave, so its size is a lower limit. Stiff vibrations are the harmonic ones above 1300 cm⁻¹, of the atoms around the reacting bonds alone. Bader's charges are left out where their basins were doubtful, and on a slab with covalent bonds between like atoms, where their signs can mislead. Löwdin's are on another scale, and are too positive by the electrons that their orbitals miss, as their mean shows. A slab's gap and edges are those of the whole thin slab at its k-points, surface states and underside included, so they aren't the material's own. Those points omit Γ, so they can overstate even the slab's gap, and serve only to compare states. Where a molecule has no bound empty level, its LUMO is a state of its box. The dipole is the whole cell's, and is positive where its positive end is on top.", "in_order": [{"state": "the surface before the step", "is": "a minimum", "lengths_Å": {"Ge52–Si49": 2.45}, "stiff_vibrations_per_cm": [2169, 3817], "bonded_neighbours_Å": {"Si49": "H73 1.49, Si42 2.36, Ge41 2.39, Ge52 2.45", "Ge52": "O80 1.80, Ge44 2.45, Ge45 2.46, Si49 2.45"}, "loewdin_charges_e": {"Si49": 0.19, "Ge52": 0.5, "mean of all atoms": 0.03}, "gap_eV": {"r²SCAN+rVV10": 1.63, "HSE06-D3(BJ)": 2.03}, "band_edges_from_the_vacuum_eV": {"r²SCAN+rVV10": {"highest_filled": -5.19, "lowest_empty": -3.55}, "HSE06-D3(BJ)": {"highest_filled": -5.41, "lowest_empty": -3.38}}, "dipole_e_Å": -0.1}, {"state": "the first arriving gas", "is": "a molecule of H₂O", "lengths_Å": {"O82–H83": 0.96}, "stiff_vibrations_per_cm": [1642, 3811, 3913], "bonded_neighbours_Å": {"O82": "H83 0.96, H84 0.96", "H83": "O82 0.96"}, "loewdin_charges_e": {"O82": -0.73, "H83": 0.43, "mean of all atoms": 0.04}, "homo_lumo_gap_eV": {"r²SCAN+rVV10": 7.22, "HSE06-D3(BJ)": 7.97}}, {"state": "the second arriving gas", "is": "a molecule of H₂O", "lengths_Å": {"O85–H86": 0.96}, "stiff_vibrations_per_cm": [1642, 3811, 3913], "bonded_neighbours_Å": {"O85": "H86 0.96, H87 0.96", "H86": "O85 0.96"}, "loewdin_charges_e": {"O85": -0.73, "H86": 0.43, "mean of all atoms": 0.04}, "homo_lumo_gap_eV": {"r²SCAN+rVV10": 7.22, "HSE06-D3(BJ)": 7.97}}, {"state": "the adsorbed complex", "is": "a minimum off the path, the lowest that was found with the gas whole, which may lie at another site", "energy_eV": -1.01, "lengths_Å": {"O85–H83": 2.0, "O82–H83": 0.97, "O85–H86": 0.98, "H86–O80": 1.79, "O82–H81": 1.88}, "stiff_vibrations_per_cm": [1614, 1631, 2164, 3414, 3576, 3612, 3846, 3853], "bonded_neighbours_Å": {"O80": "H81 0.97, Ge52 1.82", "H81": "O80 0.97", "O82": "H84 0.96, H83 0.97", "H83": "O82 0.97", "O85": "H87 0.96, H86 0.98", "H86": "O85 0.98"}, "loewdin_charges_e": {"O80": -0.71, "H81": 0.4, "O82": -0.7, "H83": 0.4, "O85": -0.72, "H86": 0.39, "mean of all atoms": 0.03}, "gap_eV": {"r²SCAN+rVV10": 1.65, "HSE06-D3(BJ)": 2.04}, "dipole_e_Å": 0.13}, {"state": "the path's start", "is": "a minimum", "energy_eV": -0.68, "lengths_Å": {"Ge52–O82": 3.25, "O85–H83": 1.93, "Si49–H86": 3.73, "O82–H83": 0.97, "O85–H86": 0.96, "Ge52–Si49": 2.46}}, {"state": "intermediate 1", "is": "a minimum", "energy_eV": 0.5, "lengths_Å": {"Ge52–O82": 1.95, "O85–H83": 1.35, "Si49–H86": 2.16, "O82–H83": 1.09, "O85–H86": 1.02, "Ge52–Si49": 4.08}}, {"state": "the saddle", "is": "a saddle", "energy_eV": 0.51, "lengths_Å": {"Ge52–O82": 1.92, "O85–H83": 1.24, "Si49–H86": 2.07, "O82–H83": 1.17, "O85–H86": 1.06, "Ge52–Si49": 4.17}, "angles_deg": {"H83–O82–Ge52": 129, "Si49–Ge52–O82": 64, "O82–H83–O85": 172, "H86–O85–H83": 95, "O85–H86–Si49": 165, "Ge52–Si49–H86": 68}, "imaginary_wavenumber_per_cm": 239, "stiff_vibrations_per_cm": [1398, 1524, 1673, 2051, 2229, 3718, 3732, 3764], "bonded_neighbours_Å": {"Si49": "H73 1.51, Si42 2.37, Ge41 2.41", "Ge52": "O80 1.80, O82 1.92, Ge44 2.43, Ge45 2.44", "O82": "H84 0.97, H83 1.17, Ge52 1.92", "H83": "O82 1.17, O85 1.24", "O85": "H87 0.97, H86 1.06, H83 1.24", "H86": "O85 1.06"}, "loewdin_charges_e": {"Si49": -0.18, "Ge52": 0.83, "O82": -0.65, "H83": 0.39, "O85": -0.6, "H86": 0.3, "mean of all atoms": 0.03}, "gap_eV": {"r²SCAN+rVV10": 1.66, "HSE06-D3(BJ)": 2.08}, "dipole_e_Å": 0.18}, {"state": "the path's end", "is": "a minimum", "lengths_Å": {"Ge52–O82": 1.82, "O85–H83": 0.98, "Si49–H86": 1.48, "O82–H83": 1.79, "O85–H86": 2.62, "Ge52–Si49": 4.22}, "stiff_vibrations_per_cm": [1660, 2168, 2269, 3513, 3779, 3782, 3855], "bonded_neighbours_Å": {"Si49": "H86 1.48, H73 1.49, Si42 2.36, Ge41 2.39", "Ge52": "O80 1.80, O82 1.82, Ge44 2.43, Ge45 2.44", "O82": "H84 0.97, Ge52 1.82", "H83": "O85 0.98", "O85": "H87 0.96, H83 0.98", "H86": "Si49 1.48"}, "loewdin_charges_e": {"Si49": 0.3, "Ge52": 0.89, "O82": -0.72, "H83": 0.39, "O85": -0.73, "H86": -0.04, "mean of all atoms": 0.03}, "gap_eV": {"r²SCAN+rVV10": 1.71, "HSE06-D3(BJ)": 2.11}, "dipole_e_Å": 0.08}, {"state": "the surface after the step", "is": "a minimum", "lengths_Å": {"Ge52–O82": 1.79, "Si49–H86": 1.48, "Ge52–Si49": 4.28}, "stiff_vibrations_per_cm": [2164, 2236, 3792, 3798], "bonded_neighbours_Å": {"Si49": "H86 1.48, H73 1.49, Si42 2.36, Ge41 2.39", "Ge52": "O82 1.79, O80 1.81, Ge44 2.42, Ge45 2.43", "O82": "H84 0.96, Ge52 1.79", "H86": "Si49 1.48"}, "loewdin_charges_e": {"Si49": 0.3, "Ge52": 0.91, "O82": -0.73, "H86": -0.04, "mean of all atoms": 0.03}, "gap_eV": {"r²SCAN+rVV10": 1.71, "HSE06-D3(BJ)": 2.11}, "band_edges_from_the_vacuum_eV": {"r²SCAN+rVV10": {"highest_filled": -4.93, "lowest_empty": -3.21}, "HSE06-D3(BJ)": {"highest_filled": -5.15, "lowest_empty": -3.03}}, "dipole_e_Å": 0.09}, {"state": "the leaving gas", "is": "a molecule of H₂O", "lengths_Å": {"O85–H83": 0.96}, "stiff_vibrations_per_cm": [1642, 3812, 3913], "bonded_neighbours_Å": {"H83": "O85 0.96", "O85": "H87 0.96, H83 0.96"}, "loewdin_charges_e": {"H83": 0.43, "O85": -0.73, "mean of all atoms": 0.04}, "homo_lumo_gap_eV": {"r²SCAN+rVV10": 7.22, "HSE06-D3(BJ)": 7.97}}]}, "structures": {"about": "Positions in Å of the reacting groups and the atoms that hold them, with the vacuum along +z. The minima and saddles are r²SCAN+rVV10's. The slab is periodic in its plane, so two bonded atoms may be printed a cell apart.", "the path's start": "Ge41 4.22 4.08 13.93; Si42 6.99 6.85 13.88; Ge44 6.82 1.41 13.91; Ge45 9.65 4.25 13.89; Si49 6.03 5.08 15.12; Ge52 7.75 3.31 15.12; H73 5.62 5.42 16.51; O80 8.23 2.88 16.83; O82 8.34 5.59 17.36; H83 7.63 6.05 17.84; H84 8.26 4.65 17.58; O85 6.38 7.41 18.38; H86 5.48 7.27 18.09; H87 6.71 8.12 17.82", "the saddle": "Ge41 4.25 4.16 14.01; Si42 6.88 6.83 13.87; Ge44 6.77 1.35 13.90; Ge45 9.70 4.27 13.83; Si49 5.51 5.66 15.41; Ge52 8.40 2.67 15.13; H73 4.44 6.73 15.50; O80 9.61 1.54 15.85; O82 7.96 3.24 16.91; H83 7.83 4.32 17.33; H84 8.58 2.73 17.45; O85 7.51 5.42 17.77; H86 6.71 5.56 17.09; H87 8.15 6.11 17.53", "the path's end": "Ge41 4.18 4.11 13.94; Si42 6.96 6.89 13.88; Ge44 6.80 1.36 13.90; Ge45 9.69 4.26 13.89; Si49 5.43 5.69 15.22; Ge52 8.37 2.67 15.21; H73 4.45 6.69 15.73; O80 9.62 1.53 15.86; O82 7.70 3.27 16.79; H83 8.02 4.93 17.36; H84 8.08 2.71 17.47; O85 8.20 5.86 17.60; H86 6.05 5.01 16.38; H87 8.98 5.84 18.16"}, "notes_on_the_results": {"doubts": ["Ge52–Si49 parted between the path's start and intermediate 1, where no saddle was located, so the saddles given are those of other parts of the step.", "Intermediate 1 lies 1.19 eV above the path's start. No path up to it was converged, so a higher saddle may lie there.", "Another proposed path, which might be lower, came to nothing in DFT. It reacted in another way first."]}, "run_times": ["relaxations with the learned potential PET-MAD and D3(BJ) (81 atoms): 84 s on 8 vCPUs (AMD EPYC).", "r²SCAN+rVV10 relaxation, with the learned potential PET-MAD choosing the steps, 19 runs (81 to 87 atoms): 40 to 248 s each on 16 vCPUs (AMD EPYC, AMD EPYC 9755, Intel Xeon, Intel Xeon 6975P-C).", "r²SCAN+rVV10 single point, with a search for lower electronic states, 23 runs (81 to 87 atoms): 67 to 595 s each on 16 vCPUs (AMD EPYC, AMD EPYC 9755, Intel Xeon, Intel Xeon 6975P-C).", "search for the step's paths with the learned potential PET-MAD and D3(BJ) (87 atoms): 3,007 s on 16 vCPUs (Intel Xeon).", "starts for a second search with the learned potential PET-MAD and D3(BJ) (87 atoms): 152 s on 8 vCPUs (Intel Xeon).", "searches for saddles and their ends with a learned potential, and not DFT (87 atoms): 112 s on one shared H100.", "single points on a second search's paths with the learned potential PET-MAD and D3(BJ) (87 atoms): 119 s on 4 vCPUs (Intel Xeon).", "r²SCAN+rVV10 relaxation of a molecule in the DFT code, with the learned potential PET-MAD choosing the steps, 2 runs (3 atoms): 9 to 25 s each on 8 vCPUs (AMD EPYC).", "r²SCAN+rVV10 single point of a molecule in the DFT code, with a search for lower electronic states, 2 runs (3 atoms): 13 to 22 s each on 8 vCPUs (AMD EPYC).", "r²SCAN+rVV10 search for saddles and their ends in the DFT code, with the learned potential PET-MAD choosing the steps (87 atoms): 5,837 s on 16 vCPUs (Intel Xeon).", "search for the lowest product with the learned potential PET-MAD and D3(BJ), 2 runs (84 to 87 atoms): 268 to 373 s each on 16 vCPUs (AMD EPYC).", "first guesses at the step's saddles with the learned potential PET-MAD and D3(BJ) (84 atoms): 317 s on 16 vCPUs (AMD EPYC).", "relaxations with a learned potential, and not DFT (84 atoms): 36 s on one shared H100.", "checks of the proposed structures with the learned potential PET-MAD and D3(BJ) (84 atoms): 17 s on 8 vCPUs (AMD EPYC).", "rev-vdW-DF2 single point of a molecule in the DFT code, with a search for lower electronic states, 2 runs (3 atoms): 9 to 28 s each on 8 vCPUs (AMD EPYC, Intel Xeon).", "RPBE single point of a molecule in the DFT code, with a search for lower electronic states, 2 runs (3 atoms): 6 to 19 s each on 8 vCPUs (AMD EPYC, Intel Xeon).", "HSE06-D3(BJ) single point of a molecule in the DFT code, with a search for lower electronic states, 2 runs (3 atoms): 11 to 23 s each on 8 vCPUs (AMD EPYC, Intel Xeon).", "ωB97M-V single point of a molecule in the DFT code, with a search for lower electronic states, 2 runs (3 atoms): 30 to 88 s each on 8 vCPUs (AMD EPYC, Intel Xeon).", "rev-vdW-DF2 single point, with a search for lower electronic states (81 atoms): 54 s on 16 vCPUs (AMD EPYC).", "RPBE single point, with a search for lower electronic states (81 atoms): 113 s on 16 vCPUs (AMD EPYC 9755).", "HSE06-D3(BJ) single point, with a search for lower electronic states (81 atoms): 612 s on 16 vCPUs (Intel Xeon).", "ωB97M-V single point, with a search for lower electronic states (81 atoms): 1,969 s on 16 vCPUs (Intel Xeon).", "rev-vdW-DF2 single points on 4 structures in the DFT code, with a search for lower electronic states (87 atoms): 446 s on 16 vCPUs (AMD EPYC 9755).", "RPBE single points on 4 structures in the DFT code, with a search for lower electronic states (87 atoms): 376 s on 16 vCPUs (AMD EPYC 9755).", "HSE06-D3(BJ) single points on 4 structures in the DFT code, with a search for lower electronic states (87 atoms): 73 s on one H100.", "ωB97M-V single points on 4 structures in the DFT code, with a search for lower electronic states (87 atoms): 187 s on one H100.", "r²SCAN+rVV10 force constants by finite differences in the DFT code, 7 runs (81 to 87 atoms): 1,286 to 3,788 s each on 16 vCPUs (AMD EPYC, AMD EPYC 9755, Intel Xeon, Intel Xeon 6975P-C).", "r²SCAN+rVV10 force constants by finite differences in the DFT code, 2 runs (3 atoms): 32 to 81 s each on 8 vCPUs (AMD EPYC, Intel Xeon).", "search for adsorbed complexes with the learned potential PET-MAD and D3(BJ), 2 runs (87 atoms): 457 to 519 s each on 16 vCPUs (Intel Xeon).", "rev-vdW-DF2 single points on 2 structures in the DFT code, with a search for lower electronic states (87 atoms): 186 s on 16 vCPUs (Intel Xeon 6975P-C).", "RPBE single points on 2 structures in the DFT code, with a search for lower electronic states (87 atoms): 235 s on 16 vCPUs (Intel Xeon Platinum 8375C).", "HSE06-D3(BJ) single points on 2 structures in the DFT code, with a search for lower electronic states (87 atoms): 51 s on one H100.", "ωB97M-V single points on 2 structures in the DFT code, with a search for lower electronic states (87 atoms): 110 s on one H100."]}